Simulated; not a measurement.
{"formula": "Cs2NaVCl6", "space_group": "Fm-3m", "property": "effective masses", "method": {"name": "r²SCAN+U+rVV10 without spin–orbit coupling or phonons, as the bare bands' conductivity masses, averaged over each edge's carriers at 300 K", "program": "The DFT code and BoltzTraP2 26.3.1"}, "notes": ["The distance to the next band is the least at one k-point, among the states within 0.1 eV of the edge.", "The masses are averaged over magnetic domains.", "A density-of-states mass is that of one band with both spins which would hold as many carriers.", "The moments are held in their order, which a real crystal may have lost at 300 K. Another order, even of nearly the same energy, can halve or double a heavy mass.", "These masses can depend strongly on the U, and with the same U two codes differed by a quarter in one of our tests. Real carriers in such a crystal may hop as small polarons, which are left out.", "The remaining notes are on the crystal's structure and ground state.", "In our tests on five chlorides and bromides, the gap in r²SCAN with a U was up to 1.5 eV too narrow.", "r²SCAN+U+rVV10 can choose the wrong magnetic order, or give one to a crystal that really has none."], "caution": "Some of these results are doubtful; see the notes after them.", "values": {"electron_mass_mₑ": 14, "electron_density_of_states_mass_mₑ": 5.4, "effective_density_of_conduction_states_at_300_K_per_cm3": 3.2e+20, "conduction_bottom_at": "Γ", "distance_to_the_next_conduction_band_of_its_spin_eV": 1.24, "distance_to_the_conduction_bottom_of_the_other_spin_eV": 1.18, "hole_mass_mₑ": 6.6, "hole_density_of_states_mass_mₑ": 6.3, "effective_density_of_valence_states_at_300_K_per_cm3": 4e+20, "valence_top_at": "X", "distance_to_the_next_valence_band_of_its_spin_eV": 0.04, "distance_to_the_valence_top_of_the_other_spin_eV": 0.79}, "structure": {"cell": {"a": 10.259}, "sites": [["Cs", "8c", 0.25, 0.25, 0.25], ["Na", "4a", 0, 0, 0], ["V", "4b", 0.5, 0.5, 0.5], ["Cl", "24e", 0.2664, 0, 0]], "relaxed_in": "r²SCAN+U+rVV10 (U = 1 eV on V)", "starting_structure": "a measured one from the Crystallography Open Database"}, "ground_state": {"method": "r²SCAN+U+rVV10", "program": "dft", "energy_above_hull_meV_per_atom": 0, "magnetic_order": "ferromagnetic", "kind_of_order_is_decided_in_this_method": false}, "notes_on_the_results": {"notes": ["The gap of these bands, 1.51 eV, is well under HSE06's, 2.96, but HSE06 can overstate the gaps of such compounds, so either may be the nearer.", "The remaining notes are on the crystal's structure and ground state.", "The magnetic order is undecided, since the lowest states are too close to rank with confidence. The spins lie 7.3 Å or more apart and hardly couple, so they would be paramagnetic at all but the lowest temperatures.", "The gap depends on the order: in r²SCAN+U+rVV10 and on the same k-points, another state, with opposed spins and no net moment, has a gap that is 0.11 eV wider."], "on_the_method": {"known_error": "We have no test on magnets or on bands as narrow as its electrons' and holes', whose masses depend strongly on the functional and the U, and whose real carriers often hop as small polarons."}}, "run_times": {"this_property": ["r²SCAN+U+rVV10 single point with band energies, 5 runs (10 atoms, 6×6×6 k-mesh, spin-polarised): from 12 s (bands at 21 k-points) to 24 s (bands at 320 k-points) on 16 vCPUs (AMD EPYC), summing to 92 s.", "BoltzTraP2, band interpolation and Boltzmann transport (10 atoms, 3 bands, 203 irreducible k-points): 3 s on 4 vCPUs (AMD EPYC).", "Together these used 25 vCPU-minutes."]}}